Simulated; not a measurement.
{"formula": "BaAl4O7", "space_group": "C2/c", "property": "Seebeck coefficient against doping and temperature", "of": {"carriers": "holes"}, "method": {"name": "Boltzmann equation at a constant relaxation time, on r²SCAN's bands with spin–orbit coupling", "program": "The DFT code and BoltzTraP2 26.3.1", "known_error": "In our only tests with gaps over 1 eV in r²SCAN, on three oxides and TiCoSb, whose gaps reach 2.2 eV, it fell short of all 14 measured coefficients, typically by a third."}, "notes": ["BoltzTraP2 interpolated the bands from 196 k-points that symmetry leaves distinct, and misses further points near the edges by about 1 meV.", "Each mass is that of one parabolic band with as many holes and the same conductivity or Seebeck coefficient.", "While one sign of carrier conducts, the coefficient depends on how the relaxation time changes with energy, and not on its length. The second set of values has scattering in proportion to the density of states, which in doped crystals missed measurements by more, nearly always falling short, and sometimes had the wrong sign.", "The highest power factor is sought among the dopings of 10¹⁷ to 10²¹ per cm³ that give the coefficient the carriers' own sign, and leave the Fermi level within 0.5 eV of the gap.", "Doping only moves the Fermi level in the static crystal's bands, which is crude at 10²¹ per cm³. Phonon drag and polarons are left out, and whether the crystal can be so doped or so heated isn't calculated.", "The remaining notes are on the crystal's structure and ground state.", "The gap in r²SCAN is typically 20 to 30% too narrow, by our tests."], "caution": "Some of these results are doubtful; see the notes after them.", "structure": {"cell": {"a": 13.201, "b": 9.247, "c": 5.614, "beta": 104.46}, "sites": [["Ba", "4e", 0, 0.1977, 0.25], ["Al", "8f", 0.1239, 0.4351, 0.7849], ["Al", "8f", 0.1736, 0.085, 0.7943], ["O", "4e", 0, 0.4934, 0.25], ["O", "8f", 0.1246, 0.0287, 0.0413], ["O", "8f", 0.1336, 0.2582, 0.6976], ["O", "8f", 0.1878, 0.4488, 0.1092]], "relaxed_in": "r²SCAN", "starting_structure": "a guess, made by putting other elements into another crystal's structure, and relaxing or resizing it with learned potentials"}, "values": {"net_doping_per_cm3": [1e+18, 1e+19, 1e+20, 1e+21], "seebeck_coefficient_microvolt_per_K": {"300 K": [683, 484, 284, 67], "600 K": [712, 513, 313, 100], "900 K": [728, 530, 330, 119]}, "seebeck_coefficient_with_scattering_by_density_of_states_microvolt_per_K": {"300 K": [724, 525, 324, 99], "600 K": [750, 552, 351, 133], "900 K": [764, 565, 365, 150]}, "seebeck_coefficient_by_axis_microvolt_per_K": {"best conducting": {"300 K": [683, 484, 284, 67], "600 K": [712, 513, 313, 100], "900 K": [728, 529, 330, 119]}, "second": {"300 K": [612, 413, 212, 76], "600 K": [716, 518, 319, 132], "900 K": [765, 572, 376, 191]}, "third": {"300 K": [649, 451, 252, 26], "600 K": [661, 462, 264, 78], "900 K": [724, 553, 366, 257]}}, "conductivity_over_relaxation_time_1e18_per_ohm_m_s": {"300 K": [0.015, 0.15, 1.5, 14], "600 K": [0.014, 0.14, 1.4, 14], "900 K": [0.014, 0.14, 1.4, 13]}, "conductivity_over_relaxation_time_by_axis_1e18_per_ohm_m_s": {"best conducting": {"300 K": [0.044, 0.44, 4.4, 43], "600 K": [0.043, 0.43, 4.3, 42], "900 K": [0.042, 0.42, 4.2, 40]}, "second": {"300 K": [1e-05, 9.9e-05, 0.0009, 0.0059], "600 K": [6.9e-06, 6.9e-05, 0.00068, 0.0068], "900 K": [7.4e-06, 7.4e-05, 0.00074, 0.0083]}, "third": {"300 K": [8e-06, 8e-05, 0.00076, 0.0038], "600 K": [5.9e-06, 5.9e-05, 0.00056, 0.0037], "900 K": [4.9e-06, 5e-05, 0.00049, 0.0044]}}, "fermi_level_below_the_valence_band_top_eV": {"300 K": [-0.16, -0.1, -0.04, 0.06], "600 K": [-0.35, -0.23, -0.11, 0.06], "900 K": [-0.54, -0.36, -0.18, 0.06]}, "conductivity_mass_in_electron_masses": {"300 K": [1.9, 1.9, 1.9, 2.0], "600 K": [2.0, 2.0, 2.0, 2.0], "900 K": [2.0, 2.0, 2.0, 2.1]}, "seebeck_mass_in_electron_masses": {"300 K": [4.3, 4.3, 4.1, 2.3], "600 K": [2.7, 2.7, 2.6, 1.8], "900 K": [2.1, 2.0, 2.0, 1.5]}, "highest_power_factor_over_relaxation_time_1e10_W_per_m_K2_s": {"300 K": 15, "600 K": 20, "900 K": 24}, "doping_at_that_power_factor_per_cm3": {"300 K": 3e+20, "600 K": 4e+20, "900 K": 5e+20}, "seebeck_coefficient_at_that_power_factor_microvolt_per_K": {"300 K": 190, "600 K": 189, "900 K": 189}, "gap_of_these_bands_eV": 4.35}, "ground_state": {"method": "r²SCAN", "program": "dft", "energy_above_hull_meV_per_atom": 17, "magnetic_order": "none"}, "notes_on_the_results": {"notes": ["The bands have a gap of 4.35 eV, against a gap of 4.35 eV without spin–orbit coupling.", "Within 0.3 eV of their top, the valence bands have maxima at the zone-boundary point k = (1, 0, 0) (one valley). Here k is in the reciprocal axes of the conventional cell. Valleys with a barrier of under 15 meV between them count as one.", "The values without an axis are for grains of all orientations side by side. In so low a symmetry the axes are the conductivity's principal ones, which are found anew at each doping and temperature. It can conduct under 5% as well along the second and along the third as it does at best, so the coefficient there is of little use."]}, "run_times": {"this_property": ["r²SCAN+SOC single point with band energies, 3 runs (24 atoms, 32 k-points): from 25 s (bands at 42 k-points) to 64 s (bands at 145 k-points) on 16 vCPUs (AMD EPYC), summing to 1.9 min.", "BoltzTraP2, band interpolation and Boltzmann transport (24 atoms, 8 bands, 196 irreducible k-points): 4 s on 4 vCPUs (AMD EPYC).", "BoltzTraP2, band interpolation and search for valleys (24 atoms, 8 bands, 196 irreducible k-points): 2 s on 4 vCPUs (AMD EPYC).", "Together these used 31 vCPU-minutes."]}}